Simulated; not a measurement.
{"formula": "(H3O)Cr(H5O2)F5·2H2O", "space_group": "Pc", "property": "altermagnetism and spin splitting", "method": {"name": "r²SCAN+U+rVV10 (U = 1 eV on Cr)", "program": "dft", "known_error": "Its classing of a given order agreed with a second analysis for all 137 antiferromagnets in our tests, so it is as sure as the calculated order and structure."}, "notes": ["The remaining notes are on the crystal's structure and ground state.", "In our tests on oxides, the gap in r²SCAN with a U missed measured ones by 0.5 eV on average, and was about as often too wide as too narrow.", "r²SCAN+U+rVV10 can choose the wrong magnetic order, or give one to a crystal that really has none."], "values": {"is_altermagnet": false, "largest_spin_moment_within_a_sphere_μB": 2.39, "best_other_order_less_best_altermagnet_meV_per_magnetic_atom": -17}, "structure": {"cell": {"a": 7.837, "b": 3.825, "c": 13.492, "beta": 108.3}, "sites": [["Cr", "2a", 0.0009, 0.0137, -0.0016], ["O", "2a", 0.1484, 0.3925, 0.7822], ["O", "2a", 0.4653, 0.3208, 0.1676], ["O", "2a", 0.4989, 0.3609, 0.5044], ["O", "2a", 0.5267, 0.3127, 0.8243], ["O", "2a", 0.846, 0.3941, 0.2139], ["H", "2a", 0.1686, 0.232, 0.7295], ["H", "2a", 0.1679, 0.2534, 0.847], ["H", "2a", 0.3437, 0.2112, 0.1516], ["H", "2a", 0.3943, 0.205, 0.4803], ["H", "2a", 0.4776, 0.4517, 0.1048], ["H", "2a", 0.4934, 0.4822, 0.2371], ["H", "2a", 0.5157, 0.4311, 0.8866], ["H", "2a", 0.6069, 0.2132, 0.523], ["H", "2a", 0.6476, 0.2095, 0.8432], ["H", "2a", 0.8302, 0.2512, 0.1502], ["H", "2a", 0.8314, 0.2331, 0.2684], ["H", "2a", 0.9967, 0.4964, 0.7478], ["F", "2a", 0.0023, 0.4855, 0.4994], ["F", "2a", 0.1676, 0.02, 0.1365], ["F", "2a", 0.2018, 0.0228, 0.9474], ["F", "2a", 0.8017, 0.0168, 0.0508], ["F", "2a", 0.8387, 0.0181, 0.8608]], "relaxed_in": "r²SCAN+U+rVV10 (U = 1 eV on Cr)", "starting_structure": "a guess, made by putting other elements into another crystal's structure, and relaxing or resizing it with learned potentials"}, "ground_state": {"method": "r²SCAN+U+rVV10", "program": "dft", "energy_above_hull_meV_per_atom": 3, "magnetic_order": "antiferromagnetic"}, "notes_on_the_results": {"notes": ["In the calculated order, spins are opposed in all of the Cr–Cr pairs at 3.82 Å. The real crystal's pattern can be another.", "It isn't an altermagnet, since a translation takes one spin's atoms to the other's, which makes the two spins' bands the same at every k-point. Of the orders that were searched, the best altermagnet lies 17 meV per Cr higher. That compares the best order of each sort on the structure and k-points of the search's rougher runs, and so leaves out what each gains by relaxing."]}}